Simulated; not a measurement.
{"formula": "BaIn2Ga2", "space_group": "I4/mmm", "property": "optical response and colour of a metal", "method": {"name": "r²SCAN", "program": "dft", "known_error": "In our tests on 21 metals, its reflectance near 633 nm missed the measured one by 4 percentage points in the median, but by 19 to 28 in copper, TiN and AuAl₂, and in an earlier test by 38 in VN."}, "notes": ["The spectrum is that of independent particles, without local fields or spin–orbit coupling. The free electrons' damping isn't calculated, but taken as 0.1 eV. The transitions between bands are smeared by 0.1 eV, and their lifetimes, which would smooth peaks and dips, are left out.", "A reflectance is a flat surface's at normal incidence, and the colour is that of its mirror reflection in daylight. They and ε are means over polarisations. The film is free-standing and has that mean ε, and the sunlight is AM1.5G. The sphere is far smaller than the wavelength, and a value for a range is a mean over photon energy. The dip is the lowest clear local minimum from 390 to 750 nm, and its place is only rough.", "The lowest plasmon is taken as the first energy at which ε₁ rises through zero with an ε₂ under 2, or under 5 if that zero is sharp. The strongest peak of energy loss can lie far higher. Over 8 eV ε₁ often grazes zero, so the plasmon can be many eV wide, and another zero could have counted. Its energy hasn't been tested against measurement."], "caution": "The crystal's structure or ground state is in some doubt; see the notes after the results.", "structure": {"cell": {"a": 4.86, "c": 11.314}, "sites": [["Ba", "2a", 0, 0, 0], ["In", "4e", 0, 0, 0.3728], ["Ga", "4d", 0, 0.5, 0.25]], "relaxed_in": "r²SCAN", "starting_structure": "a calculated one from the Alexandria database"}, "values": {"unscreened_plasma_energy_of_free_electrons_eV": 5.1, "least_unscreened_plasma_energy_over_polarisations_eV": 3.67, "polarisation_of_plasmon_and_onset": "across c", "lowest_plasmon_eV": 10.85, "interband_onset_eV": null, "reflectance_percent": {"450 nm": 59, "550 nm": 57, "633 nm": 58, "650 nm": 58}, "permittivity_at_633_nm": {"ε1": -2.7, "ε2": 21}, "dip_in_reflectance": {"wavelength_nm": 520, "reflectance_percent": 57}, "interband_ε2": {"0.5 eV": 48, "0.75 eV": 38, "1 eV": 24, "1.25 eV": 22, "1.5 eV": 25, "2 eV": 20, "3 eV": 17, "5 eV": 4.6}, "plasmonic_quality_−ε1/ε2_at_633_nm": 0.13, "colour_CIELAB": {"L*": 80, "a*": 1, "b*": -2, "C*": 2}, "sunlight_absorbed_by_an_opaque_piece_percent": 37, "daylight_through_a_10_nm_film_percent": 21, "width_of_hyperbolic_range_eV": 0.0, "absorption_of_a_small_sphere_in_water_um2_per_um3": {"400 to 700 nm": 13, "700 to 1350 nm": 4.8}, "mean_interband_ε2_from_800_to_2500_nm": 30}, "ground_state": {"method": "r²SCAN", "program": "dft", "energy_above_hull_meV_per_atom": 42, "magnetic_order": "none"}, "notes_on_the_results": {"notes": ["The free electrons' plasma energy is 5.10 eV (5.7 across c and 3.7 along c). The plasmon is given for light polarised across c, where the crystal conducts best. With the transitions between bands, the lowest plasmon lies at 10.85 eV, where that polarisation's ε₁ rises through zero and ε₂, with the free electrons' part, is 0.34.", "For light polarised across c, the ε₂ of the transitions between bands is already over 1 at 0.3 eV, the lowest energy that is looked at, so no onset is given. A clear window, in which it stays under 1 just above the plasmon, is looked for only where the plasmon lies under 5 eV.", "At 633 nm, by axis, ε is −5.5 + 19i across c and 3.0 + 24i along c. Depending on the polarisation, it reflects 59% across c and 55% along c, a contrast of 4 points.", "The absorption of a small sphere of it in water has no strong, clear peak between 0.5 and 5 eV, but rises to 113 μm² per μm³ by 5 eV. The sphere's plasmon needs ε₁ near −3.5 and a small ε₂.", "From 0.66 eV to 2.39 eV, ε₁ is negative for one polarisation and positive for another. But to count as hyperbolic it has to be larger in size than ε₂ in both, and no such range is 0.05 eV wide. Within that stretch it comes nearest at 1.19 eV, where ε is −18 + 24i across c and 16 + 21i along c.", "The remaining notes are on the crystal's structure and ground state.", "Another structure of this formula, one built by analogy with a form of BaGa₂Al₂, in space group I4/mmm too but with its atoms arranged differently, lies 41 meV per atom below the crystal."]}, "run_times": {"this_property": ["r²SCAN single point with independent-particle optics (5 atoms, 512 k-points, 75 bands, k·p interpolation between the k-points): 72 s on 4 vCPUs (Intel Xeon)."]}}